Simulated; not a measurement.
{"series": "Core levels after adsorption of GaMe3 on the bare (100) faces of cubic nitrides and carbides", "what_changes": "the compound", "about": "These values are gathered from the members' own records, and the series may have further members that aren't given here. A pair of members is compared in the methods that have both. The methods disagree on it if two put it in opposite orders, each by more than any stated margin, and it's otherwise too close to tell if one is within that margin. Signs are counted likewise. A percentage is null where the mean size is within the margin. Agreement between methods doesn't show that they're right.", "quantities": [{"quantity": "Ga 2p3/2 binding energy from the Fermi level, in eV", "methods_and_checks": ["Plane-wave PAW DFT in VASP 6.6.1, as the difference of total energies with and without a core hole, corrected on a surface for the hole's periodic images. Each functional takes the same structure, which r²SCAN+rVV10 in our DFT code relaxed, mostly from a learned potential's proposal. Each element's binding energies are tied to one measured line, so the functionals' agreement on their size shows little, and it's their changes between members that test them. The runs have a frozen core, and on our test molecules r²SCAN's 2p shifts of Al, Si, P and S were on average 6 to 7% larger than all-electron PySCF's, by up to 0.6 eV, and some metals' were off by as large a share or more. A small shift whose initial- and final-state parts nearly cancel can be off by a larger one. A member with unlike atoms of an element gives the sort that its note names. Unless the quantity names an element, that atom can be of another element from one member to the next, as the one that binds comes first. Outside metals each face has its own zero, its vacuum level, so a change of binding energy between faces includes that of their potentials, and spectra wouldn't show it as it stands. Members can differ in their site and coverage, and their own records have the known errors."], "members": [{"member": "bare TiN(100)", "note": "2p3/2 of Ga in GaMe3, bonded to 3 C, and to N of the surface; its own record has a doubt; its sort is unchecked against measurements. With a hole in every cell the work function is under 2 eV, so the species probably draws too many electrons.", "r²SCAN": 1117.47, "RPBE": 1117.32, "PBEsol": 1117.22}, {"member": "bare cubic TaN(100), distorted", "note": "2p3/2 of Ga in GaMe3, bonded to 3 C, and to N of the surface; its own record has a doubt; its sort is unchecked against measurements. Here the slab is probably too thin or too distorted, so Ta's lines may be off by 0.8 eV, which can be most of a shift, and others are less sure.", "r²SCAN": 1117.71, "RPBE": 1117.57, "PBEsol": 1117.46}], "agreement": {"margin": 0.1, "all methods": {"on_each_member's_sign": {"agree": 2, "disagree": 0}, "on_each_pair's_order": {"agree": 1, "disagree": 0}}, "RPBE against r²SCAN": {"on_each_member's_sign": {"agree": 2, "disagree": 0}, "on_each_pair's_order": {"agree": 1, "disagree": 0}, "mean_difference": -0.145, "mean_absolute_difference_as_percent_of_the_mean_size": 0.0, "mean_absolute_difference_in_changes_between_members_as_percent_of_their_mean_size": 4.2}, "PBEsol against r²SCAN": {"on_each_member's_sign": {"agree": 2, "disagree": 0}, "on_each_pair's_order": {"agree": 1, "disagree": 0}, "mean_difference": -0.25, "mean_absolute_difference_as_percent_of_the_mean_size": 0.0, "mean_absolute_difference_in_changes_between_members_as_percent_of_their_mean_size": 0.0}}}, {"quantity": "shift from free GaMe3's Ga bonded to 3 C, in eV", "methods_and_checks": ["Plane-wave PAW DFT in VASP 6.6.1, as the difference of total energies with and without a core hole, corrected on a surface for the hole's periodic images. Each functional takes the same structure, which r²SCAN+rVV10 in our DFT code relaxed, mostly from a learned potential's proposal. Each element's binding energies are tied to one measured line, so the functionals' agreement on their size shows little, and it's their changes between members that test them. The runs have a frozen core, and on our test molecules r²SCAN's 2p shifts of Al, Si, P and S were on average 6 to 7% larger than all-electron PySCF's, by up to 0.6 eV, and some metals' were off by as large a share or more. A small shift whose initial- and final-state parts nearly cancel can be off by a larger one. A member with unlike atoms of an element gives the sort that its note names. Unless the quantity names an element, that atom can be of another element from one member to the next, as the one that binds comes first. Outside metals each face has its own zero, its vacuum level, so a change of binding energy between faces includes that of their potentials, and spectra wouldn't show it as it stands. Members can differ in their site and coverage, and their own records have the known errors."], "members": [{"member": "bare TiN(100)", "note": "2p3/2 of Ga in GaMe3, bonded to 3 C, and to N of the surface; counted from free GaMe3's Ga bonded to 3 C; its own record has a doubt; its sort is unchecked against measurements. With a hole in every cell the work function is under 2 eV, so the species probably draws too many electrons.", "r²SCAN": -2.98, "RPBE": -3.07, "PBEsol": -2.94}, {"member": "bare cubic TaN(100), distorted", "note": "2p3/2 of Ga in GaMe3, bonded to 3 C, and to N of the surface; counted from free GaMe3's Ga bonded to 3 C; its own record has a doubt; its sort is unchecked against measurements. Here the slab is probably too thin or too distorted, so Ta's lines may be off by 0.8 eV, which can be most of a shift, and others are less sure.", "r²SCAN": -2.17, "RPBE": -2.26, "PBEsol": -2.12}], "agreement": {"margin": 0.1, "all methods": {"on_each_member's_sign": {"agree": 2, "disagree": 0}, "on_each_pair's_order": {"agree": 1, "disagree": 0}}, "RPBE against r²SCAN": {"on_each_member's_sign": {"agree": 2, "disagree": 0}, "on_each_pair's_order": {"agree": 1, "disagree": 0}, "mean_difference": -0.09, "mean_absolute_difference_as_percent_of_the_mean_size": 3.5, "mean_absolute_difference_in_changes_between_members_as_percent_of_their_mean_size": 0.0}, "PBEsol against r²SCAN": {"on_each_member's_sign": {"agree": 2, "disagree": 0}, "on_each_pair's_order": {"agree": 1, "disagree": 0}, "mean_difference": 0.045, "mean_absolute_difference_as_percent_of_the_mean_size": 1.7, "mean_absolute_difference_in_changes_between_members_as_percent_of_their_mean_size": 1.2}}}, {"quantity": "C 1s binding energy from the Fermi level, in eV", "methods_and_checks": ["Plane-wave PAW DFT in VASP 6.6.1, as the difference of total energies with and without a core hole, corrected on a surface for the hole's periodic images. Each functional takes the same structure, which r²SCAN+rVV10 in our DFT code relaxed, mostly from a learned potential's proposal. Each element's binding energies are tied to one measured line, so the functionals' agreement on their size shows little, and it's their changes between members that test them. The runs have a frozen core, and on our test molecules r²SCAN's 2p shifts of Al, Si, P and S were on average 6 to 7% larger than all-electron PySCF's, by up to 0.6 eV, and some metals' were off by as large a share or more. A small shift whose initial- and final-state parts nearly cancel can be off by a larger one. A member with unlike atoms of an element gives the sort that its note names. Unless the quantity names an element, that atom can be of another element from one member to the next, as the one that binds comes first. Outside metals each face has its own zero, its vacuum level, so a change of binding energy between faces includes that of their potentials, and spectra wouldn't show it as it stands. Members can differ in their site and coverage, and their own records have the known errors."], "members": [{"member": "bare TiN(100)", "note": "1s of C in GaMe3, bonded to 3 H and Ga, and to Ti of the surface; its own record has a doubt; its sort is unchecked against measurements. With a hole in every cell the work function is under 2 eV, so the species probably draws too many electrons.", "r²SCAN": 284.61, "RPBE": 284.55, "PBEsol": 284.54}, {"member": "bare cubic TaN(100), distorted", "note": "1s of C in GaMe3, bonded to 3 H and Ga, and to Ta of the surface; its own record has a doubt; its sort is unchecked against measurements. Here the slab is probably too thin or too distorted, so Ta's lines may be off by 0.8 eV, which can be most of a shift, and others are less sure.", "r²SCAN": 284.81, "RPBE": 284.77, "PBEsol": 284.75}], "agreement": {"margin": 0.1, "all methods": {"on_each_member's_sign": {"agree": 2, "disagree": 0}, "on_each_pair's_order": {"agree": 1, "disagree": 0}}, "RPBE against r²SCAN": {"on_each_member's_sign": {"agree": 2, "disagree": 0}, "on_each_pair's_order": {"agree": 1, "disagree": 0}, "mean_difference": -0.05, "mean_absolute_difference_as_percent_of_the_mean_size": 0.0, "mean_absolute_difference_in_changes_between_members_as_percent_of_their_mean_size": 10.0}, "PBEsol against r²SCAN": {"on_each_member's_sign": {"agree": 2, "disagree": 0}, "on_each_pair's_order": {"agree": 1, "disagree": 0}, "mean_difference": -0.065, "mean_absolute_difference_as_percent_of_the_mean_size": 0.0, "mean_absolute_difference_in_changes_between_members_as_percent_of_their_mean_size": 5.0}}}, {"quantity": "shift from free GaMe3's C bonded to 3 H and Ga, in eV", "methods_and_checks": ["Plane-wave PAW DFT in VASP 6.6.1, as the difference of total energies with and without a core hole, corrected on a surface for the hole's periodic images. Each functional takes the same structure, which r²SCAN+rVV10 in our DFT code relaxed, mostly from a learned potential's proposal. Each element's binding energies are tied to one measured line, so the functionals' agreement on their size shows little, and it's their changes between members that test them. The runs have a frozen core, and on our test molecules r²SCAN's 2p shifts of Al, Si, P and S were on average 6 to 7% larger than all-electron PySCF's, by up to 0.6 eV, and some metals' were off by as large a share or more. A small shift whose initial- and final-state parts nearly cancel can be off by a larger one. A member with unlike atoms of an element gives the sort that its note names. Unless the quantity names an element, that atom can be of another element from one member to the next, as the one that binds comes first. Outside metals each face has its own zero, its vacuum level, so a change of binding energy between faces includes that of their potentials, and spectra wouldn't show it as it stands. Members can differ in their site and coverage, and their own records have the known errors."], "members": [{"member": "bare TiN(100)", "note": "1s of C in GaMe3, bonded to 3 H and Ga, and to Ti of the surface; counted from free GaMe3's C bonded to 3 H and Ga; its own record has a doubt; its sort is unchecked against measurements. With a hole in every cell the work function is under 2 eV, so the species probably draws too many electrons.", "r²SCAN": -2.26, "RPBE": -2.38, "PBEsol": -2.24}, {"member": "bare cubic TaN(100), distorted", "note": "1s of C in GaMe3, bonded to 3 H and Ga, and to Ta of the surface; counted from free GaMe3's C bonded to 3 H and Ga; its own record has a doubt; its sort is unchecked against measurements. Here the slab is probably too thin or too distorted, so Ta's lines may be off by 0.8 eV, which can be most of a shift, and others are less sure.", "r²SCAN": -1.49, "RPBE": -1.6, "PBEsol": -1.43}], "agreement": {"margin": 0.1, "all methods": {"on_each_member's_sign": {"agree": 2, "disagree": 0}, "on_each_pair's_order": {"agree": 1, "disagree": 0}}, "RPBE against r²SCAN": {"on_each_member's_sign": {"agree": 2, "disagree": 0}, "on_each_pair's_order": {"agree": 1, "disagree": 0}, "mean_difference": -0.115, "mean_absolute_difference_as_percent_of_the_mean_size": 6.1, "mean_absolute_difference_in_changes_between_members_as_percent_of_their_mean_size": 1.3}, "PBEsol against r²SCAN": {"on_each_member's_sign": {"agree": 2, "disagree": 0}, "on_each_pair's_order": {"agree": 1, "disagree": 0}, "mean_difference": 0.04, "mean_absolute_difference_as_percent_of_the_mean_size": 2.1, "mean_absolute_difference_in_changes_between_members_as_percent_of_their_mean_size": 5.2}}}, {"quantity": "shift from the substrate's own line, of a surface atom that the species has changed, in eV", "methods_and_checks": ["Plane-wave PAW DFT in VASP 6.6.1, as the difference of total energies with and without a core hole, corrected on a surface for the hole's periodic images. Each functional takes the same structure, which r²SCAN+rVV10 in our DFT code relaxed, mostly from a learned potential's proposal. Each element's binding energies are tied to one measured line, so the functionals' agreement on their size shows little, and it's their changes between members that test them. The runs have a frozen core, and on our test molecules r²SCAN's 2p shifts of Al, Si, P and S were on average 6 to 7% larger than all-electron PySCF's, by up to 0.6 eV, and some metals' were off by as large a share or more. A small shift whose initial- and final-state parts nearly cancel can be off by a larger one. A member with unlike atoms of an element gives the sort that its note names. Unless the quantity names an element, that atom can be of another element from one member to the next, as the one that binds comes first. Outside metals each face has its own zero, its vacuum level, so a change of binding energy between faces includes that of their potentials, and spectra wouldn't show it as it stands. Members can differ in their site and coverage, and their own records have the known errors."], "members": [{"member": "bare TiN(100)", "note": "2p3/2 of surface Ti bonded to 5 N, and to C of the species; its sort is unchecked against measurements", "r²SCAN": 0.08, "RPBE": 0.06, "PBEsol": 0.07}, {"member": "bare cubic TaN(100), distorted", "note": "4f7/2 of surface Ta bonded to 5 N and H, and to C of the species; its own record has a doubt; its sort is unchecked against measurements. Here the slab is probably too thin or too distorted, so Ta's lines may be off by 0.8 eV, which can be most of a shift, and others are less sure.", "r²SCAN": -0.06, "RPBE": -0.09, "PBEsol": -0.09}], "agreement": {"margin": 0.1, "all methods": {"on_each_member's_sign": {"agree": 0, "disagree": 0, "too_close_to_tell": 2}, "on_each_pair's_order": {"agree": 1, "disagree": 0}}, "RPBE against r²SCAN": {"on_each_member's_sign": {"agree": 0, "disagree": 0, "too_close_to_tell": 2}, "on_each_pair's_order": {"agree": 1, "disagree": 0}, "mean_difference": -0.025, "mean_absolute_difference_as_percent_of_the_mean_size": null, "mean_absolute_difference_in_changes_between_members_as_percent_of_their_mean_size": 7.1}, "PBEsol against r²SCAN": {"on_each_member's_sign": {"agree": 0, "disagree": 0, "too_close_to_tell": 2}, "on_each_pair's_order": {"agree": 1, "disagree": 0}, "mean_difference": -0.02, "mean_absolute_difference_as_percent_of_the_mean_size": null, "mean_absolute_difference_in_changes_between_members_as_percent_of_their_mean_size": 14.3}}}]}